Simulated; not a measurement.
{"formula": "RbAg2VS4", "space_group": "Ama2", "property": "spin–orbit splittings at the band edges", "method": {"name": "r²SCAN with spin–orbit coupling", "program": "dft", "known_error": "In our tests on 11 semiconductors with no atom heavier than tellurium, r²SCAN's split-off energies were typically 5% under the measured ones (in Carrier and Wei, arXiv:cond-mat/0403409), while its gaps are usually too narrow, and its spin splittings have had only one test against measurement (Sakano et al., arXiv:1205.3005)."}, "notes": ["The bands, and so the gap, were made self-consistent with spin–orbit coupling, with no atom moved.", "Coordinates of k are in the reciprocal axes of the conventional cell.", "The remaining notes are on the crystal's structure and ground state.", "r²SCAN+rVV10 puts Cu's and Ag's filled d levels too high, so such a compound's gap is typically 0.6 to 1.1 eV too narrow, and can close."], "values": {"r²SCAN_gap_without_the_coupling_eV": 1.11, "r²SCAN_gap_with_the_coupling_eV": 1.1, "valence_top_at": "near k = (0.25, 0.5, 0.5)", "conduction_bottom_at": "Γ", "valence_spin_splitting_meV": 12, "conduction_spin_splitting_meV": 0, "conduction_spin_splitting_coefficient_α_eV_Å": "under 0.05"}, "structure": {"cell": {"a": 7.495, "b": 18.667, "c": 5.805}, "sites": [["Rb", "4b", 0.25, 0.1765, 0], ["Ag", "4a", 0, 0, 0.3367], ["Ag", "4b", 0.25, 0.3827, 0.2524], ["V", "4b", 0.25, 0.3822, 0.752], ["S", "4b", 0.25, 0.2867, 0.5465], ["S", "4b", 0.25, 0.4813, 0.5405], ["S", "8c", 0.0055, 0.3744, 0.9632]], "relaxed_in": "r²SCAN+rVV10", "starting_structure": "a calculated one from the Open Quantum Materials Database"}, "ground_state": {"method": "r²SCAN+rVV10", "program": "dft", "energy_above_hull_meV_per_atom": 13, "magnetic_order": "none"}, "notes_on_the_results": {"notes": ["Without the coupling, the conduction edge at Γ has three levels within 130 meV. With it, the second pair of levels there lies 81 meV higher than the first, and the third 131 meV higher. The closest fit to one threefold level has a split-off energy of 13 meV. That doesn't count as a value, since unrelated levels can fit so small an energy by chance.", "Without the coupling, the valence edge isn't a threefold level that lies clear of the other bands, so it gets no split-off energy.", "Spins at the valence edge: the band's two branches lie 12 meV apart. The edge is a valley away from the k-points at which time reversal makes them meet, so it has no linear coefficient.", "Spins at the conduction edge: the band's two branches lie within 1 meV of each other. Near Γ they have no splitting that is linear in k, or one with a coefficient under 0.05 eV Å. The fit gives about 0.019, which is too small to be resolved here."]}, "run_times": {"this_property": ["r²SCAN single point, 2 runs (16 atoms): 18 s (24 k-points) and 38 s (120 k-points) on 4 vCPUs (Intel Xeon).", "r²SCAN single point with band energies (16 atoms, 24 k-points, bands at 50 k-points): 24 s on 16 vCPUs (Intel Xeon).", "r²SCAN single point with band energies, 2 runs (16 atoms, 24 k-points): 18 s (bands at 9 k-points) and 32 s (bands at 29 k-points) on 4 vCPUs (Intel Xeon).", "r²SCAN+SOC single point with band energies (16 atoms, 24 k-points, with a search for the band edges over many further k-points): 1.9 min on 16 vCPUs (Intel Xeon).", "Together these used 44 vCPU-minutes."]}}